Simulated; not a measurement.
{"formula": "In2ThSnTe4", "space_group": "P2/m", "property": "relaxed structure and formation energy", "method": {"name": "r²SCAN+rVV10", "program": "our DFT code"}, "notes": ["A learned potential took the relaxation's first steps, and DFT finished it. No distortion of lower symmetry was looked for, except any that an order of spins or orbitals brings, so the crystal may be unstable against one.", "The values with spin–orbit coupling rest on a further run, with no atom moved. All the others leave it out. In our tests on ThN and ThTe, the coupling raised the formation energy by 0.01 eV per atom in our DFT code, but by 0.06 and 0.03 in VASP.", "The hull is built from a list of measured and predicted phases of these elements, in the same method. Most of those were relaxed by a learned potential and then loosely by DFT, which in a few left the potential's cell as it was.", "In our tests the cohesive energies of Th to Cm missed by up to 1 eV per atom.", "A label such as In1 counts that element's sites, in the structure's order.", "The formation energy is relative to fcc In, fcc Th, grey Sn and trigonal Te.", "Our list of phases has no other structure of this formula, so none was compared.", "Thorium has no stable isotope, so this crystal is radioactive."], "caution": "Some of these results are doubtful; see the notes after them.", "structure": {"cell": {"a": 7.862, "b": 4.513, "c": 8.245, "beta": 107.96}, "sites": [["In", "1a", 0, 0, 0], ["In", "1e", 0.5, 0.5, 0], ["Th", "1f", 0, 0.5, 0.5], ["Sn", "1g", 0.5, 0, 0.5], ["Te", "2m", 0.2379, 0, 0.7283], ["Te", "2n", 0.2496, 0.5, 0.2717]], "relaxed_in": "r²SCAN+rVV10", "before_relaxation": {"source": "a calculated one from the Alexandria database", "space_group": "P2/m", "cell": {"a": 7.946, "b": 4.564, "c": 8.359, "beta": 107.93}, "sites": [["In", "1a", 0, 0, 0], ["In", "1e", 0.5, 0.5, 0], ["Th", "1f", 0, 0.5, 0.5], ["Sn", "1g", 0.5, 0, 0.5], ["Te", "2m", 0.235, 0, 0.7239], ["Te", "2n", 0.2491, 0.5, 0.2752]]}}, "values": {"formation_energy_eV_per_atom": -0.66, "energy_above_hull_meV_per_atom": 94, "cohesive_energy_eV_per_atom": 3.8, "band_gap_eV": 0.45, "gap_is_direct": false, "least_direct_gap_eV": 0.47, "density_g_per_cm3": 6.51, "volume_Å3_per_atom": 34.79, "magnetic_order": "none", "formation_energy_with_spin_orbit_eV_per_atom": -0.651, "band_gap_with_spin_orbit_eV": 0.44, "least_direct_gap_with_spin_orbit_eV": 0.45, "dimensions_of_bonding": 3, "is_polar": false, "nearest_neighbours_Å": {"Th–Te": 3.11, "Sn–Te": 3.19, "In–Te": 3.33}, "neighbours": {"In1": "6 Te (2 at 3.33 and 4 at 3.35 Å) [InTe₆ octahedron, angles 83 to 97°]", "In2": "6 Te (4 at 3.39 and 2 at 3.41 Å) [InTe₆ octahedron, angles 83 to 97°]", "Th": "6 Te (2 at 3.11 and 4 at 3.16 Å) [ThTe₆ octahedron]", "Sn": "6 Te (2 at 3.19 and 4 at 3.20 Å) [SnTe₆ octahedron]", "Te1": "2 Th at 3.16 Å, 1 Sn at 3.19 Å and 3 In (1 at 3.33 and 2 at 3.39 Å)", "Te2": "1 Th at 3.11 Å, 2 Sn at 3.20 Å and 3 In (2 at 3.35 and 1 at 3.41 Å)"}, "lowest_mixture_of_other_formulas": [{"formula": "InTe", "space_group": "R3m", "share_of_atoms": 0.5, "formation_energy_eV_per_atom": -0.439, "structure_is_by_analogy": true}, {"formula": "ThTe2", "space_group": "Pnma", "share_of_atoms": 0.375, "formation_energy_eV_per_atom": -1.425, "structure_is_by_analogy": true}, {"formula": "Sn", "share_of_atoms": 0.125}], "energy_above_that_mixture_meV_per_atom": 94}, "notes_on_the_results": {"notes": ["With a gap as narrow as this crystal's, r²SCAN+rVV10 can put the wrong valley lowest, as it does in Ge.", "Through its 6 Te, In1 shares edges with 6 In, 4 Th and 2 Sn, and corners with 6 Sn. Through its 6 Te, In2 shares edges with 6 In, 2 Th and 4 Sn, and corners with 6 Th. Through its 6 Te, Th shares edges with 6 In, 2 Th and 4 Sn, and corners with 6 In. Through its 6 Te, Sn shares edges with 6 In, 4 Th and 2 Sn, and corners with 6 In.", "No moments survive from a start with parallel spins.", "The band gap is indirect, from the zone-boundary point k = (0.5, 0, −0.5) to a point near k = (0.12, 0, −0.12). The least direct gap lies at the zone-boundary point k = (0.5, 0, −0.5). Here k is in the reciprocal axes of the conventional cell.", "Spin–orbit coupling changes the gap by at most a third, and on average narrows the direct gaps by under a third of the least one, so the bands are taken not to be inverted by it.", "In r²SCAN+rVV10, a gap as narrow as this crystal's is often half the real one, or less."], "on_the_method": {"known_error": "On compounds with a large volume per atom in our tests, it missed measured formation enthalpies by 0.06 eV per atom and volumes by 1.7% on average. Its competing phases and elements may have used any of our builds. Put on one zero, their energies agreed within 0.13 meV per atom in nine of ten, but about one magnetic run in fifty ended in another state."}}, "run_times": {"relaxation_and_ground_state": ["The learned potential PET-MAD, first guess at the structure, which DFT may not use (8 atoms): 14 s on 4 vCPUs (AMD EPYC).", "Our DFT code, r²SCAN+rVV10 single point, 3 runs (8 atoms): from 13 s (128 k-points) to 17 s (48 k-points) on 4 vCPUs (Intel Xeon), summing to 44 s.", "Our DFT code, r²SCAN+rVV10 relaxation, 2 runs (8 atoms): 18 s (72 k-points, 6 steps) and 25 s (140 k-points, 5 steps) on 16 vCPUs (Intel Xeon).", "Our DFT code, r²SCAN+rVV10 single point with band energies (8 atoms, 80 k-points, bands at 138 k-points): 18 s on 16 vCPUs (Intel Xeon).", "Our DFT code, r²SCAN+rVV10 single point with band energies (8 atoms, 80 k-points, bands at 26 k-points): 35 s on 4 vCPUs (Intel Xeon).", "Our DFT code, r²SCAN+rVV10+SOC single point with band energies, 2 runs (8 atoms, 48 k-points): 16 s (with a search for the band edges over many further k-points) and 18 s (bands at 12 k-points) on 16 vCPUs (Intel Xeon).", "Together these used 32 vCPU-minutes."]}}